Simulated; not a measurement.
{"material": "amorphous Si₆₁H₃₄C₅ at 2.059 g/cm³", "nominal_atomic_percent": {"C": 5.0, "H": 34.0, "Si": 61.0}, "how_its_cells_were_made": "Learned potentials (NEPs) cooled 6 melts of about 130 atoms (starting temperature 2200 to 2400 K) at 4.8 to 21 K/ps, at the stated density. Of several coolings of each, the amorphous one of lowest energy was annealed by the learned potential PET-MAD. The amorphous ones were 6 from NEP89. VASP, in r²SCAN+rVV10 without spin, then relaxed each glass's atoms at 0 K. Springs hindered gas molecules from forming while it was hot. The density is an input. So fast a quench leaves far more dangling bonds than a real film has, and the composition may really crystallise or unmix.", "caution": "Some of these results are doubtful; see the notes after them.", "remarks": ["Some of these results are doubtful; see the notes after them."], "cell": "Number 2 of 6. One cell's values scatter about the glass's.", "atoms_in_the_cell": {"C": 6, "H": 44, "Si": 79}, "structure": {"method": "A learned potential's quench, last relaxed in r²SCAN+rVV10 by our DFT code.", "cubic_cell_side_angstrom": 12.349, "positions_angstrom": {"C": [[1.35, 7.54, 2.78], [2.75, 6.51, 9.48], [11.88, 7.63, 8.29], [0.14, 8.04, 11.63], [1.43, 8.89, 5.64], [0.52, 8.75, 2.42]], "H": [[9.63, 9.05, 1.27], [0.63, 8.69, 10.9], [1.27, 6.76, 2.02], [3.79, 6.83, 9.54], [0.85, 7.76, 0.05], [2.35, 6.76, 8.49], [2.82, 7.2, 0.46], [12.15, 7.13, 11.13], [1.04, 7.12, 3.74], [2.7, 5.44, 9.61], [11.98, 8.35, 9.11], [11.67, 10.57, 1.27], [8.87, 7.52, 7.35], [10.85, 7.02, 1.36], [0.39, 7.72, 7.63], [2.59, 9.95, 2.27], [2.01, 9.18, 4.77], [11.74, 11.11, 4.34], [4.43, 4.92, 6.86], [10.99, 7.88, 7.72], [3.9, 9.14, 5.99], [3.06, 5.28, 11.77], [1.04, 4.9, 11.87], [1.79, 8.82, 8.79], [1.72, 7.88, 5.94], [1.52, 11.42, 4.73], [10.56, 8.6, 3.89], [11.65, 10.22, 7.83], [1.14, 5.88, 5.85], [11.48, 7.12, 5.43], [0.58, 5.26, 9.41], [0.37, 8.91, 5.4], [11.83, 8.48, 2.23], [8.15, 8.85, 3.45], [9.7, 10.58, 3.4], [4.54, 7.26, 7.32], [1.64, 9.57, 6.45], [0.53, 9.51, 3.2], [0.9, 9.22, 1.51], [2.3, 4.88, 7.45], [11.64, 8.55, 12.07], [3.44, 6.9, 4.94], [2.16, 6.99, 10.26], [2.4, 7.8, 2.88]], "Si": [[9.78, 10.35, 7.6], [1.82, 0.61, 9.81], [4.31, 4.54, 3.11], [6.73, 11.71, 4.09], [7.77, 1.24, 7.0], [11.93, 11.59, 0.22], [8.54, 8.72, 6.5], [9.84, 4.44, 12.24], [6.2, 11.92, 6.38], [5.26, 3.81, 1.04], [2.66, 2.74, 9.91], [1.47, 2.3, 1.28], [10.99, 4.54, 7.15], [6.97, 6.1, 7.97], [10.66, 3.02, 4.19], [9.93, 11.76, 11.33], [11.67, 5.89, 8.94], [4.96, 1.48, 0.97], [9.19, 8.24, 4.33], [9.54, 12.22, 6.25], [2.79, 12.15, 4.4], [2.56, 11.57, 8.12], [12.05, 4.68, 3.32], [0.27, 11.43, 7.51], [4.54, 8.74, 7.28], [3.09, 9.5, 8.98], [8.16, 12.28, 0.41], [6.6, 6.84, 5.72], [3.47, 11.13, 2.47], [5.64, 10.29, 2.63], [5.76, 6.84, 11.75], [6.89, 10.38, 0.66], [7.62, 3.67, 0.51], [6.89, 9.92, 9.56], [5.53, 10.91, 11.14], [2.2, 3.42, 7.72], [10.21, 1.34, 10.08], [5.29, 2.93, 4.54], [6.8, 7.58, 9.81], [8.41, 8.61, 0.51], [12.07, 5.76, 5.42], [11.2, 2.67, 11.69], [8.94, 7.92, 10.67], [9.06, 11.78, 3.99], [6.87, 2.72, 10.66], [1.98, 3.83, 2.95], [3.92, 0.06, 6.44], [6.59, 9.84, 7.3], [3.59, 2.34, 6.15], [9.16, 4.2, 5.61], [11.66, 1.34, 1.23], [8.41, 2.34, 8.98], [8.02, 1.81, 1.8], [0.03, 2.69, 7.38], [5.26, 8.01, 2.47], [8.3, 5.2, 2.39], [5.52, 4.34, 7.7], [9.23, 10.11, 9.85], [7.0, 3.27, 6.1], [1.82, 11.59, 11.7], [1.12, 3.43, 11.57], [8.41, 6.08, 4.52], [11.75, 12.05, 5.5], [4.48, 4.94, 11.56], [10.55, 5.62, 1.77], [9.96, 1.33, 2.86], [4.02, 8.08, 0.38], [6.31, 0.7, 11.57], [12.33, 1.86, 5.25], [8.78, 4.68, 8.57], [3.43, 9.9, 11.28], [4.72, 6.59, 4.25], [7.09, 6.94, 1.36], [6.08, 1.31, 3.02], [12.06, 0.91, 8.82], [9.87, 5.79, 10.36], [2.89, 0.49, 0.99], [4.87, 3.5, 9.8], [2.09, 2.04, 4.42]]}}, "density": {"method": "It's an input.", "g_per_cm3": 2.06}, "pressure": {"method": "The static pressure at that density, in r²SCAN+rVV10 by our DFT code.", "known_error": "It was within 1.5 GPa of VASP's in 19 films. It depends on the quench, and isn't a prediction of a deposited film's stress.", "gpa": 3.2}, "thermal_conductivity": {"method": "Calculated by the harmonic theory of Allen and Feldman, in r²SCAN+rVV10 without spin, by our plane-wave PAW DFT code. That relaxed the cell's atoms again at its volume, to 0.003 eV/Å, and found its force constants by perturbation theory, at 500 eV and the k-point (¼, ¼, ¼). They were interpolated to 4×4×4 wavevectors, with the long-ranged forces of the Born charges. A mode's diffusivity sums its couplings to the others by the heat flux, and we gave that sum's delta function a Gaussian's standard deviation of 1.1 meV, which is four spacings of the lower half of the modes. The modes have Bose–Einstein statistics, and the structure is frozen at every temperature. Anharmonicity, the long free paths of sound waves, any electrons' heat and a film's interfaces are left out.", "known_error": "It failed its check, and can read far too low. For 17 films of silicon nitride, silicon and carbon at room temperature, it gave a median 0.7 of the measured value, and 0.4 to 1.0 for eight in ten. It told them apart no better than one constant does. Hydrogenated silicon came out at a third of the measured value, and a bulk diamond-like carbon at under a tenth. Three carbon films read 0.8 to 1.5 at room temperature, and 0.4 to 0.9 at 100 K.", "at_300_k_w_per_m_k": 0.585, "along_x_y_and_z_at_300_k_w_per_m_k": [0.602, 0.527, 0.627], "by_temperature_w_per_m_k": {"100 K": 0.367, "150 K": 0.468, "200 K": 0.527, "250 K": 0.562, "300 K": 0.585, "400 K": 0.611, "500 K": 0.624, "600 K": 0.632}}, "dielectric_response": {"method": "Perturbation theory in r²SCAN+rVV10 by our DFT code, on a shifted 2×2×2 mesh, with the ions' part from the harmonic modes at Γ. One soft mode can dominate that part in a cell.", "known_error": "These weren't checked against measurements, and defect levels in a quenched cell's gap can inflate them. In 16 cells the electronic constant was a median 7% above that of a method in VASP, and the static one 11%.", "electronic_dielectric_constant": 13.3, "static_dielectric_constant": 16.2, "mean_born_charges_e": {"C": -0.35, "H": -0.32, "Si": 0.2}}, "notes_on_the_results": {"caution": ["Some or all of this glass's cells have partly unmixed, into domains about as wide as a cell. So the values can depend on the cell's size, and needn't be a uniform glass's."], "remarks": ["The cells together hold free molecules, which a real film might lose: 6 C2H6, 21 CH4."]}, "run_times": ["r²SCAN+rVV10 relaxation, perturbation theory with a field and Allen–Feldman sums in our DFT code (129 atoms): 1,878 s on 16 vCPUs (AMD EPYC)."]}